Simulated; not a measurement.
{"material": "amorphous Ge₃₄As₃₂Te₃₄", "family": "selector and phase-change alloys", "design": {"base": "Ge", "second": "Te", "second_percent": 34, "third": "As", "third_percent": 32, "fourth": null, "fourth_percent": 0}, "nominal_atomic_percent": {"As": 32.0, "Ge": 34.0, "Te": 34.0}, "method": "One cell of this glass, which learned potentials quenched from the melt and DFT then relaxed. One cell's values scatter about the glass's. The melts were cooled under a load, which was chosen to bring six trial glasses near their measured densities. So fast a quench leaves more disorder than a real glass has, and the composition may really crystallise or unmix. VASP then calculated the cells in r²SCAN+rVV10 at one k-point, without spin. A cell counts as relaxed if no force is over 0.15 eV/Å. A learned potential proposes how the ions follow a strain or a field, and directions in which it slides are pinned. That can leave one cell's modulus a fifth too high. The moduli are Voigt's averages, an upper bound. Neighbours are counted within 0.4 Å of the sum of their covalent radii but not across four-membered rings, and their means are over the atoms. The mean bond length averages each kind of bond's median. The formation energy is from the elements' crystals and molecules, whose runs had their own cutoff and k-meshes, with no correction. The electrons' responses are plain r²SCAN's. The spectrum is of independent electrons on a finer mesh, with the empty bands raised by HSE06's shift. Tauc's line is fitted where α is 100,000 to 400,000 per cm. The index is at 1550 nm, from that spectrum alone. The index leaves out the defects' absorption, below the Tauc gap or under 0.25 eV in r²SCAN. A nearly gapless cell's index can be a fifth from the others'.", "check_against_measurements": {"summary": "Against measurements on chalcogenide films and glasses, this method's mean error, and its root-mean-square error in a change, were: density 3% low and 4% (32 cases, and 1 with no value); Young's modulus 14% low and 20% (32 cases); index 7% high and 11% (18 cases); dielectric constant κ 4% high and 24% (8 cases, and 2 with no value); Tauc gap 22% low and 29% (27 cases). Over amorphous materials of all sorts, they were 1% high and 2% for 50 bond lengths, and 1% high and 13% for 53 coordination numbers. Between like materials the Tauc gap did no better than predicting no change. There were too few cases to judge dielectric constant κ. No formation energy or thermal conductivity was compared.", "properties": {"density": {"bar": "met", "least_change_taken_as_resolved": "10%"}, "Young's modulus": {"bar": "missed, with an error in a change of 20%, against a bar of 13% and 44% for predicting no change", "least_change_taken_as_resolved": "22%"}, "refractive index": {"bar": "missed, with an error in a change of 11%, against a bar of 3.5% and 22% for predicting no change", "least_change_taken_as_resolved": "13%"}, "mean bond length": {"bar": "missed, with an error in a change of 2.7% among films, against a bar of 2% and 22% for predicting no change", "least_change_taken_as_resolved": "4%"}, "mean coordination number": {"bar": "missed, with an error in a change of 13% (15% among films), against a bar of 10% and 69% for predicting no change", "least_change_taken_as_resolved": "17%"}}, "failed": {"Tauc gap, between like materials": "an error in a change of 29%, against a bar of 9% and 24% for predicting no change"}}, "atoms_in_the_cell": {"As": 32, "Ge": 34, "Te": 34}, "density_g_per_cm3": 5.275, "youngs_modulus_gpa": 31.512, "mean_coordination": 3.02, "mean_bond_length_angstrom": 2.577, "formation_energy_ev_per_atom": 0.086, "refractive_index": 4.396, "tauc_gap_ev": 0.462, "bulk_modulus_gpa": 19.238, "shear_modulus_gpa": 12.841, "hse06_gap_between_levels_at_gamma_ev": 0.562, "failures": ["It gave no response to a field. Its gap in r²SCAN is under 0.25 eV, which is too narrow for a finite field."], "structure_from_the_learned_potential": {"cubic_cell_side_angstrom": 14.261, "positions_angstrom": {"As": [[10.324, 12.211, 11.958], [3.575, 11.933, 1.708], [1.72, 0.43, 9.872], [5.588, 13.406, 7.765], [3.636, 1.781, 9.084], [1.584, 6.118, 2.852], [5.995, 9.614, 9.52], [7.645, 1.91, 1.846], [2.597, 8.299, 3.44], [0.493, 11.382, 7.811], [1.452, 12.812, 3.898], [1.209, 8.818, 5.423], [13.439, 7.389, 5.201], [14.056, 6.028, 11.942], [12.25, 8.089, 3.148], [10.739, 6.084, 2.988], [14.099, 12.542, 11.923], [12.672, 6.78, 13.956], [0.09, 10.692, 4.198], [3.902, 0.126, 1.811], [14.165, 7.568, 1.718], [8.396, 12.132, 1.347], [8.898, 7.248, 8.862], [8.768, 10.281, 12.097], [3.657, 12.954, 12.237], [2.275, 9.207, 13.115], [7.056, 12.862, 13.658], [1.077, 9.758, 2.059], [11.289, 0.219, 1.191], [0.46, 4.194, 9.615], [12.15, 13.19, 3.108], [7.422, 12.524, 6.32]], "Ge": [[0.909, 4.654, 13.659], [7.008, 13.867, 9.745], [13.934, 0.225, 4.208], [10.561, 7.087, 7.037], [13.809, 1.79, 9.575], [9.35, 2.95, 8.074], [11.778, 4.954, 7.311], [7.74, 9.185, 7.826], [9.102, 0.03, 2.406], [2.532, 0.058, 14.018], [1.839, 2.186, 6.012], [9.47, 7.231, 4.807], [9.958, 9.083, 10.237], [2.934, 4.143, 9.407], [2.319, 10.731, 9.307], [5.605, 1.574, 10.661], [12.356, 10.859, 12.332], [13.484, 1.496, 14.094], [1.878, 7.377, 11.456], [7.755, 4.528, 13.188], [7.124, 4.286, 3.676], [5.119, 11.19, 3.498], [4.922, 11.631, 13.908], [4.096, 3.279, 5.745], [6.018, 0.532, 0.557], [7.316, 4.351, 7.631], [4.58, 11.192, 8.271], [9.218, 7.065, 1.231], [7.564, 11.395, 10.243], [1.083, 13.713, 7.696], [8.528, 9.501, 1.788], [10.519, 12.38, 0.146], [7.097, 10.035, 5.561], [1.941, 11.252, 11.699]], "Te": [[3.847, 5.595, 11.452], [11.99, 10.26, 0.611], [9.634, 11.09, 8.422], [9.374, 0.431, 8.926], [10.706, 3.194, 5.748], [4.471, 4.144, 3.333], [9.261, 2.537, 14.168], [12.498, 8.798, 10.755], [2.954, 13.857, 5.819], [6.298, 13.403, 4.137], [0.92, 2.351, 3.467], [2.883, 5.877, 0.557], [4.889, 9.203, 12.938], [6.912, 5.795, 1.28], [10.152, 13.842, 4.73], [6.832, 3.821, 10.247], [7.004, 6.636, 5.226], [12.208, 1.351, 11.772], [13.008, 12.451, 9.437], [6.02, 8.969, 2.474], [5.266, 2.413, 13.176], [13.181, 0.627, 6.73], [1.927, 8.189, 8.975], [9.887, 6.473, 13.037], [12.321, 8.96, 6.992], [0.133, 4.947, 7.124], [0.305, 13.2, 0.542], [1.595, 2.241, 12.777], [4.197, 10.104, 5.872], [13.024, 4.378, 0.862], [3.897, 5.402, 7.311], [9.647, 9.861, 4.219], [11.094, 4.153, 9.676], [6.492, 2.241, 6.233]]}}, "structure_relaxed_by_dft": {"cubic_cell_side_angstrom": 14.257, "positions_angstrom": {"As": [[10.325, 12.193, 11.958], [3.439, 11.978, 1.708], [1.735, 0.454, 9.856], [5.623, 13.369, 7.778], [3.639, 1.778, 9.014], [1.552, 5.985, 2.795], [5.953, 9.579, 9.5], [7.62, 1.874, 1.917], [2.636, 8.14, 3.43], [0.443, 11.389, 7.752], [1.481, 12.777, 3.875], [1.237, 8.81, 5.387], [13.45, 7.363, 5.223], [14.135, 5.987, 11.67], [12.195, 8.091, 3.206], [10.645, 6.131, 3.002], [14.117, 12.597, 11.803], [12.803, 6.861, 13.993], [0.092, 10.637, 4.104], [3.861, 0.154, 1.78], [14.11, 7.542, 1.769], [8.403, 12.025, 1.35], [8.863, 7.234, 8.908], [8.799, 10.227, 12.177], [3.708, 12.941, 12.135], [2.204, 9.156, 12.986], [7.014, 12.744, 13.692], [1.181, 9.66, 2.025], [11.273, 0.191, 1.299], [0.596, 4.239, 9.784], [12.111, 13.112, 3.206], [7.463, 12.535, 6.342]], "Ge": [[0.898, 4.684, 13.542], [6.97, 13.795, 9.821], [13.927, 0.183, 4.21], [10.525, 7.067, 7.073], [13.817, 1.867, 9.57], [9.317, 2.846, 8.148], [11.732, 4.951, 7.415], [7.721, 9.181, 7.814], [9.066, 14.196, 2.615], [2.57, 0.039, 13.927], [1.801, 2.238, 6.039], [9.383, 7.221, 4.845], [9.967, 9.052, 10.278], [3.051, 4.169, 9.372], [2.289, 10.751, 9.246], [5.587, 1.546, 10.635], [12.416, 10.894, 12.354], [13.57, 1.453, 14.077], [1.964, 7.328, 11.292], [7.904, 4.47, 13.185], [7.065, 4.405, 3.552], [4.989, 11.285, 3.507], [4.831, 11.609, 13.91], [4.122, 3.276, 5.671], [6.038, 0.454, 0.603], [7.409, 4.39, 7.558], [4.566, 11.191, 8.265], [9.235, 7.145, 1.136], [7.497, 11.327, 10.343], [1.074, 13.722, 7.668], [8.459, 9.53, 1.95], [10.539, 12.378, 0.171], [7.065, 10.022, 5.539], [1.936, 11.249, 11.638]], "Te": [[4.014, 5.65, 11.363], [12.049, 10.281, 0.642], [9.532, 11.088, 8.498], [9.367, 0.481, 9.413], [10.715, 3.199, 5.785], [4.423, 4.122, 3.224], [9.355, 2.481, 0.103], [12.511, 8.807, 10.827], [2.949, 13.893, 5.818], [6.334, 13.443, 4.123], [0.816, 2.391, 3.51], [2.849, 5.944, 0.482], [4.81, 9.196, 12.908], [6.901, 5.895, 1.08], [10.242, 13.802, 4.948], [6.802, 3.811, 10.164], [6.881, 6.674, 5.148], [12.245, 1.252, 11.777], [12.904, 12.397, 9.365], [5.889, 9.144, 2.36], [5.39, 2.353, 13.158], [13.188, 0.706, 6.716], [1.998, 8.2, 8.851], [9.844, 6.52, 12.935], [12.29, 8.96, 6.981], [0.07, 5.154, 7.349], [0.369, 13.151, 0.439], [1.625, 2.221, 12.712], [4.153, 10.072, 5.864], [13.006, 4.423, 0.744], [3.918, 5.45, 7.197], [9.654, 9.874, 4.354], [11.026, 4.161, 9.776], [6.559, 2.281, 6.134]]}}, "run_times": ["melt and quench on a learned NEP in LAMMPS, and an anneal on PET-MAD-S 1.6, 6 runs (100 atoms): 931 to 1,310 s each on 4 vCPUs (AMD EPYC).", "r²SCAN+rVV10 relaxation in VASP, 6 runs (100 atoms): 529 to 937 s each on 16 vCPUs (AMD EPYC, Intel Xeon).", "r²SCAN response to a field in VASP, 3 runs (100 atoms): 1,293 to 2,306 s each on 16 vCPUs (AMD EPYC, Intel Xeon).", "r²SCAN+rVV10 force constants in VASP, 3 runs (100 atoms): 515 to 688 s each on 16 vCPUs (AMD EPYC).", "r²SCAN+rVV10 elastic constants in VASP, 6 runs (100 atoms): 848 to 1,078 s each on 16 vCPUs (AMD EPYC, Intel Xeon).", "HSE06 levels in VASP, 4 runs (100 atoms): 180 to 231 s each on 16 vCPUs (AMD EPYC, Intel Xeon).", "r²SCAN optical spectrum in VASP, 4 runs (100 atoms): 348 to 593 s each on 16 vCPUs (AMD EPYC, Intel Xeon).", "r²SCAN response to a field in VASP, with no result: 90 s on 16 vCPUs (AMD EPYC)."]}